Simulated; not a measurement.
{"formula": "Ge4Se3S", "space_group": "P-1", "property": "infrared spectrum", "method": {"name": "r²SCAN+rVV10, from the harmonic vibrations at Γ and the Born charges, with the response to a field in r²SCAN", "program": "dft", "known_error": "In our tests of r²SCAN on 200 measured infrared and Raman lines of 41 crystals, half of the frequencies were within 1.6% and nine in ten within 7%, soft ones worst, but no intensity was compared with a measurement."}, "notes": ["By symmetry, the optical modes are 24Ag, seen in Raman spectra alone; and 21Au, seen in infrared spectra alone.", "The lines are at their harmonic, transverse frequencies. Stability away from Γ wasn't calculated. Intensities are areas, averaged over directions and for a mole of the formula as it's written. A relative one has the largest as 100, and is null where symmetry forbids the line. Only the main shares of the kinetic energy are given. A line with no motion named may still stretch bonds.", "The remaining notes are on the crystal's structure and ground state.", "The gap in r²SCAN+rVV10 is typically 20 to 30% too narrow, by our tests."], "caution": "Some of these results are doubtful; see the notes after them.", "structure": {"cell": {"a": 5.877, "b": 5.877, "c": 11.481, "alpha": 101.78, "beta": 102.24, "gamma": 100.62}, "sites": [["Ge", "2i", 0.1279, 0.2457, 0.1247], ["Ge", "2i", 0.2415, 0.6162, 0.6207], ["Ge", "2i", 0.244, 0.8698, 0.3799], ["Ge", "2i", 0.3624, 0.255, 0.8678], ["Se", "2i", 0.2074, 0.6968, 0.1511], ["Se", "2i", 0.2975, 0.8065, 0.8499], ["Se", "2i", 0.3034, 0.2988, 0.3547], ["S", "2i", 0.1889, 0.2113, 0.6501]], "relaxed_in": "r²SCAN+rVV10", "starting_structure": "an ordered model of a disordered alloy, made by putting other elements into a structure from the Materials Project or the Crystallography Open Database and relaxing it with the learned potential PET-OMat"}, "values": {"infrared_active_lines": 21, "strongest_line_cm-1": 165, "its_intensity_km_per_mol": 576, "total_intensity_km_per_mol": 2687, "highest_polar_longitudinal_frequency_cm-1": 294, "lines": [{"frequency_cm-1": 36, "symmetry": "Ag", "relative_intensity": null, "raman_active": true, "kinetic_energy": "Ge 53%, Se 42%"}, {"frequency_cm-1": 38, "symmetry": "Ag", "relative_intensity": null, "raman_active": true, "kinetic_energy": "Ge 54%, Se 42%"}, {"frequency_cm-1": 60, "symmetry": "Ag", "relative_intensity": null, "raman_active": true, "kinetic_energy": "Ge 56%, Se 38%"}, {"frequency_cm-1": 66, "symmetry": "Au", "relative_intensity": 0, "raman_active": false, "kinetic_energy": "Ge 60%, Se 39%"}, {"frequency_cm-1": 67, "symmetry": "Ag", "relative_intensity": null, "raman_active": true, "kinetic_energy": "Ge 60%, Se 39%"}, {"frequency_cm-1": 68, "symmetry": "Ag", "relative_intensity": null, "raman_active": true, "kinetic_energy": "Ge 60%, Se 36%"}, {"frequency_cm-1": 68, "symmetry": "Au", "relative_intensity": 0, "raman_active": false, "kinetic_energy": "Ge 61%, Se 34%"}, {"frequency_cm-1": 70, "symmetry": "Au", "relative_intensity": 0, "raman_active": false, "kinetic_energy": "Se 56%, Ge 42%"}, {"frequency_cm-1": 71, "symmetry": "Ag", "relative_intensity": null, "raman_active": true, "kinetic_energy": "Se 54%, Ge 44%"}, {"frequency_cm-1": 76, "symmetry": "Au", "relative_intensity": 0, "raman_active": false, "kinetic_energy": "Se 50%, Ge 44%"}, {"frequency_cm-1": 77, "symmetry": "Ag", "relative_intensity": null, "raman_active": true, "kinetic_energy": "Se 48%, Ge 46%"}, {"frequency_cm-1": 82, "symmetry": "Au", "relative_intensity": 0, "raman_active": false, "kinetic_energy": "Ge 69%, Se 27%"}, {"frequency_cm-1": 84, "symmetry": "Ag", "relative_intensity": null, "raman_active": true, "kinetic_energy": "Ge 72%, Se 24%"}, {"frequency_cm-1": 90, "symmetry": "Au", "relative_intensity": 4, "raman_active": false, "kinetic_energy": "Ge 58%, Se 33%"}, {"frequency_cm-1": 92, "symmetry": "Ag", "relative_intensity": null, "raman_active": true, "kinetic_energy": "Ge 68%, Se 22%"}, {"frequency_cm-1": 96, "symmetry": "Au", "relative_intensity": 5, "raman_active": false, "kinetic_energy": "Ge 62%, Se 30%"}, {"frequency_cm-1": 110, "symmetry": "Ag", "relative_intensity": null, "raman_active": true, "kinetic_energy": "Ge 54%, Se 42%"}, {"frequency_cm-1": 120, "symmetry": "Ag", "relative_intensity": null, "raman_active": true, "kinetic_energy": "Ge 68%, Se 29%"}, {"frequency_cm-1": 121, "symmetry": "Au", "relative_intensity": 0, "raman_active": false, "kinetic_energy": "Ge 68%, Se 29%"}, {"frequency_cm-1": 127, "symmetry": "Au", "relative_intensity": 0, "raman_active": false, "kinetic_energy": "Ge 68%, Se 21%"}, {"frequency_cm-1": 128, "symmetry": "Ag", "relative_intensity": null, "raman_active": true, "kinetic_energy": "Ge 70%, Se 16%"}, {"frequency_cm-1": 165, "symmetry": "Au", "relative_intensity": 100, "raman_active": false, "kinetic_energy": "Se 52%, Ge 47%", "motion": "stretches Ge–Se"}, {"frequency_cm-1": 167, "symmetry": "Ag", "relative_intensity": null, "raman_active": true, "kinetic_energy": "Se 54%, Ge 46%", "motion": "stretches Ge–Se"}, {"frequency_cm-1": 171, "symmetry": "Au", "relative_intensity": 35, "raman_active": false, "kinetic_energy": "Se 56%, Ge 44%", "motion": "stretches Ge–Se"}, {"frequency_cm-1": 173, "symmetry": "Ag", "relative_intensity": null, "raman_active": true, "kinetic_energy": "Se 56%, Ge 44%", "motion": "stretches Ge–Se"}, {"frequency_cm-1": 177, "symmetry": "Ag", "relative_intensity": null, "raman_active": true, "kinetic_energy": "Se 54%, Ge 45%", "motion": "stretches Ge–Se"}, {"frequency_cm-1": 178, "symmetry": "Au", "relative_intensity": 5, "raman_active": false, "kinetic_energy": "Se 51%, Ge 48%", "motion": "stretches Ge–Se"}, {"frequency_cm-1": 182, "symmetry": "Au", "relative_intensity": 20, "raman_active": false, "kinetic_energy": "Ge 55%, Se 43%", "motion": "stretches Ge–Se"}, {"frequency_cm-1": 185, "symmetry": "Ag", "relative_intensity": null, "raman_active": true, "kinetic_energy": "Se 51%, Ge 47%", "motion": "stretches Ge–Se"}, {"frequency_cm-1": 185, "symmetry": "Au", "relative_intensity": 3, "raman_active": false, "kinetic_energy": "Ge 62%, Se 36%", "motion": "stretches Ge–Se"}, {"frequency_cm-1": 186, "symmetry": "Ag", "relative_intensity": null, "raman_active": true, "kinetic_energy": "Ge 61%, Se 38%", "motion": "stretches Ge–Se"}, {"frequency_cm-1": 187, "symmetry": "Au", "relative_intensity": 38, "raman_active": false, "kinetic_energy": "Ge 50%, Se 50%", "motion": "stretches Ge–Se"}, {"frequency_cm-1": 190, "symmetry": "Ag", "relative_intensity": null, "raman_active": true, "kinetic_energy": "Se 51%, Ge 48%", "motion": "stretches Ge–Se"}, {"frequency_cm-1": 191, "symmetry": "Au", "relative_intensity": 16, "raman_active": false, "kinetic_energy": "Se 51%, Ge 48%", "motion": "stretches Ge–Se"}, {"frequency_cm-1": 194, "symmetry": "Ag", "relative_intensity": null, "raman_active": true, "kinetic_energy": "Se 57%, Ge 41%", "motion": "stretches Ge–Se"}, {"frequency_cm-1": 195, "symmetry": "Au", "relative_intensity": 29, "raman_active": false, "kinetic_energy": "Se 56%, Ge 43%", "motion": "stretches Ge–Se"}, {"frequency_cm-1": 204, "symmetry": "Ag", "relative_intensity": null, "raman_active": true, "kinetic_energy": "Ge 49%, Se 48%", "motion": "stretches Ge–Se"}, {"frequency_cm-1": 210, "symmetry": "Au", "relative_intensity": 58, "raman_active": false, "kinetic_energy": "Ge 50%, Se 48%", "motion": "stretches Ge–Se"}, {"frequency_cm-1": 219, "symmetry": "Ag", "relative_intensity": null, "raman_active": true, "kinetic_energy": "Ge 47%, Se 46%", "motion": "stretches Ge–Se"}, {"frequency_cm-1": 244, "symmetry": "Au", "relative_intensity": 48, "raman_active": false, "kinetic_energy": "S 81%", "motion": "stretches Ge–S"}, {"frequency_cm-1": 246, "symmetry": "Ag", "relative_intensity": null, "raman_active": true, "kinetic_energy": "S 84%", "motion": "stretches Ge–S"}, {"frequency_cm-1": 253, "symmetry": "Au", "relative_intensity": 20, "raman_active": false, "kinetic_energy": "S 69%, Ge 26%", "motion": "stretches Ge–S"}, {"frequency_cm-1": 258, "symmetry": "Ag", "relative_intensity": null, "raman_active": true, "kinetic_energy": "S 66%, Ge 29%", "motion": "stretches Ge–S"}, {"frequency_cm-1": 270, "symmetry": "Au", "relative_intensity": 83, "raman_active": false, "kinetic_energy": "S 75%, Ge 23%", "motion": "stretches Ge–S"}, {"frequency_cm-1": 291, "symmetry": "Ag", "relative_intensity": null, "raman_active": true, "kinetic_energy": "S 69%, Ge 26%", "motion": "stretches Ge–S"}]}, "ground_state": {"method": "r²SCAN+rVV10", "program": "dft", "energy_above_hull_meV_per_atom": 31, "magnetic_order": "none"}, "notes_on_the_results": {"notes": ["The second strongest line, at 270 cm⁻¹, is 83% as strong as the strongest, so a small error could make them change places.", "The Born charges, as means over directions and each element's atoms, are 2.63 for Ge, −2.62 for Se and −2.66 for S."]}, "run_times": {"this_property": ["r²SCAN+rVV10 finite-difference Γ-point phonons with their ground state (16 atoms, 84 k-points): 9.6 min on 16 vCPUs (AMD EPYC).", "r²SCAN DFPT permittivity and Born charges with their ground state (16 atoms, 84 k-points, 216-point k-mesh for the density and further k-points of its own for the field's response): 14 s on one H100 GPU.", "Together these used 2.6 vCPU-hours and 14 s of an H100."]}}